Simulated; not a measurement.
{"formula": "Ba8Au2O", "space_group": "C2/m", "property": "relaxed structure and formation energy", "method": {"name": "r²SCAN+rVV10", "program": "dft", "known_error": "On crystals of molecules or chains in our tests, it missed measured formation enthalpies by 0.07 eV per atom and volumes by 3% on average. Its competing phases and elements may have used any of our builds. Put on one zero, their energies agreed within 0.13 meV per atom in nine of ten, but about one magnetic run in fifty ended in another state."}, "notes": ["The values with spin–orbit coupling rest on a further run, with no atom moved and the spins started along c. All the others leave it out.", "The hull is built from a list of measured and predicted phases of these elements, in the same method. Most of those were relaxed by a learned potential and then loosely by DFT, which in a few left the potential's cell as it was.", "In our tests the cohesive energies of 22 transition metals missed by 0.4 eV per atom on average, and a compound carries its elements' errors in proportion.", "The states at the Fermi level are averaged over about 0.1 eV.", "A label such as Ba1 counts that element's sites, in the structure's order.", "The formation energy is relative to bcc Ba, fcc Au and O₂ molecules.", "Our list of phases has no other structure of this formula, so none was compared.", "r²SCAN+rVV10 can give a metal moments that are too large, or that the real one lacks, and can choose the wrong order."], "caution": "Some of these results are doubtful; see the notes after them.", "structure": {"cell": {"a": 15.217, "b": 7.906, "c": 8.125, "beta": 91.02}, "sites": [["Ba", "4i", 0.1963, 0, 0.9114], ["Ba", "4i", 0.2998, 0, 0.408], ["Ba", "8j", 0.0301, 0.2325, 0.2323], ["Au", "4i", 0.1063, 0, 0.5468], ["O", "2a", 0, 0, 0]], "relaxed_in": "r²SCAN+rVV10", "before_relaxation": {"source": "a calculated one from the Alexandria database", "space_group": "C2/m", "cell": {"a": 15.52, "b": 7.962, "c": 8.292, "beta": 90.56}, "sites": [["Ba", "4i", 0.2009, 0, 0.9014], ["Ba", "4i", 0.2999, 0, 0.3948], ["Ba", "8j", 0.0322, 0.2318, 0.2305], ["Au", "4i", 0.1079, 0, 0.545], ["O", "2a", 0, 0, 0]]}}, "values": {"formation_energy_eV_per_atom": -0.74, "energy_above_hull_meV_per_atom": 65, "cohesive_energy_eV_per_atom": 3.31, "band_gap_eV": 0.0, "states_at_fermi_level_per_eV_per_atom": 0.65, "unenhanced_sommerfeld_coefficient_mJ_per_K2_per_mol_of_atoms": 1.54, "density_g_per_cm3": 5.13, "volume_Å3_per_atom": 44.43, "magnetic_order": "ferromagnetic", "kind_of_order_is_decided_in_this_method": false, "net_moment_μB_per_formula_unit": 1.8, "formation_energy_with_spin_orbit_eV_per_atom": -0.741, "band_gap_with_spin_orbit_eV": 0.0, "states_at_fermi_level_with_spin_orbit_per_eV_per_atom": 0.67, "dimensions_of_bonding": 1, "is_polar": false, "nearest_neighbours_Å": {"Ba–O": 2.67, "Ba–Au": 3.17}, "neighbours": {"Ba1": "1 O at 3.09 Å and 1 Au at 3.24 Å (O–Ba–Au 80°)", "Ba2": "1 Au at 3.17 Å", "Ba3": "1 O at 2.67 Å and 2 Au at 3.32 and 3.34 Å", "Au": "6 Ba at 3.17 to 3.34 Å and 1 Au at 3.31 Å", "O": "6 Ba (4 at 2.67 and 2 at 3.09 Å) [OBa₆ octahedron, uneven bonds]"}, "shortest_distances_of_other_pairs_Å": {"Ba–Ba": 3.68}, "lowest_mixture_of_other_formulas": [{"formula": "Ba3Au", "space_group": "P6_322", "share_of_atoms": 0.606, "formation_energy_eV_per_atom": -0.397, "structure_is_from": "our own calculations"}, {"formula": "Ba6Au", "space_group": "Pnma", "share_of_atoms": 0.212, "formation_energy_eV_per_atom": -0.232, "structure_is_from": "Alexandria"}, {"formula": "BaO", "space_group": "Fm-3m", "share_of_atoms": 0.182, "formation_energy_eV_per_atom": -2.831, "structure_is_from": "the Materials Project"}], "energy_above_that_mixture_meV_per_atom": 65}, "notes_on_the_results": {"notes": ["DFT reaches this structure both by itself and after a learned potential has taken the relaxation's first steps. No distortion of lower symmetry was looked for, except any that an order of spins or orbitals brings, so the crystal may be unstable against one.", "The strongest bonds, judged by their lengths, form chains, and the shortest contact between those is Ba–Au at 4.22 Å.", "The magnetic order is undecided, since a rougher run with opposed spins, which are slight within the atomic spheres, ended near or below parallel spins and wasn't followed up."]}, "run_times": {"relaxation_and_ground_state": ["The learned potential PET-MAD, first guess at the structure, which DFT may not use (11 atoms): 25 s on 4 vCPUs (Intel Xeon).", "r²SCAN+rVV10 single point, 2 runs (11 atoms, 3×3×3 k-mesh, spin-polarised): 47 to 54 s each on 4 vCPUs (AMD EPYC).", "r²SCAN+rVV10 single point, 9 runs (light settings): from 6 s (11 atoms, 72 k-points) to 87 s (22 atoms, 45 k-points, spin-polarised) on 16 vCPUs (AMD EPYC), summing to 5.0 min.", "r²SCAN+rVV10 relaxation, 6 runs (11 atoms): from 18 s (200 k-points, 2 steps) to 65 s (200 k-points, spin-polarised, 2 steps) on 16 vCPUs (AMD EPYC), summing to 4.4 min.", "r²SCAN+rVV10 single point with band energies (11 atoms, 200 k-points, bands at 168 k-points, spin-polarised): 93 s on 16 vCPUs (Intel Xeon).", "r²SCAN+rVV10 single point with density of states (11 atoms, 36 k-points, 288-point k-mesh for the density of states, spin-polarised): 29 s on 16 vCPUs (AMD EPYC).", "r²SCAN+rVV10+SOC single point with density of states (11 atoms, 36 k-points, 288-point k-mesh for the density of states): 1.9 min on 16 vCPUs (AMD EPYC).", "Together these used 3.7 vCPU-hours."]}}